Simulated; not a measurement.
{"formula": "NaNO", "space_group": "P2_1/c", "property": "point defect", "of": {"defect": "S on O's site", "site": ["O", "4e", 0.0271, 0.1526, 0.8626]}, "method": {"name": "HSE06 supercell at one k-point, with the atoms held where r²SCAN left them after a search in PBEsol, and corrected for its size", "program": "VASP 6.6.1, with our DFT code for the band gap and the permittivities, and pydefect 0.10.1 for the correction"}, "notes": ["An electron that might trap itself beside it wasn't sought.", "The remaining notes are on the crystal's structure and ground state.", "The gap in r²SCAN is typically 20 to 30% too narrow, by our tests."], "caution": "Some of these results are doubtful; see the notes after them.", "values": {"stable_charges": null, "transition_levels": null}, "structure": {"cell": {"a": 5.087, "b": 9.138, "c": 6.034, "beta": 98.73}, "sites": [["Na", "4e", 0.1808, 0.0644, 0.2811], ["Na", "4e", 0.2886, 0.7487, 0.9356], ["N", "4e", 0.2837, 0.1715, 0.8435], ["N", "4e", 0.4043, 0.0716, 0.7528], ["O", "4e", 0.0271, 0.1526, 0.8626], ["O", "4e", 0.2704, 0.5495, 0.1783]], "relaxed_in": "r²SCAN", "starting_structure": "a calculated one from the Open Quantum Materials Database"}, "ground_state": {"method": "r²SCAN", "program": "our DFT code", "energy_above_hull_meV_per_atom": 72, "magnetic_order": "none"}, "notes_on_the_results": {"notes": ["Charges from +2 to −2 were calculated, in a supercell of 96 atoms whose images lie 11.0 Å apart. There, at one mean-value k-point, away from Γ, VASP relaxed 16 defect structures with PBEsol, and then, with r²SCAN, the best at each charge that the defect held. A relaxation stops, often at its first step in the second functional, once it is predicted to gain under 4 meV more in the first or 8 meV in the second, and that gain is counted. One that runs out of steps may have up to 50 meV left. The size correction (after Kumagai and Oba) uses a static permittivity of 5.4 to 9.2 by axis. Of two sites it is on the one that is lowest at a charge of 0, by 0.02 eV in PBEsol. Its other charges were started only there, and on another site its levels may differ.", "VASP then ran HSE06 on three of the defect's structures and on the perfect cell, with the atoms held. Those are the states that were stable in r²SCAN or might become so, and the hybrid hasn't tested any other charge. The valence-band top is the perfect cell's highest level, moved by r²SCAN's step from its k-point to the true top, and the gap of 4.9 eV is HSE06's by our DFT code.", "Its levels in HSE06 aren't settled, since the study in r²SCAN, with self-interaction taken out, traps a hole on it, and the hybrid binds it less than that study does, and by under 0.6 eV if at all, on a structure from that study.", "Counting from the valence-band top, the study from r²SCAN's energies, in the same gap, has (+1/0) at 1.14 eV; (0/−1) at 4.31 eV. That study's energy at a charge of +1 isn't plain r²SCAN's, whose self-interaction tends to spread a carrier. The trapped hole's energy is taken from its orbital, as calculated in the same structure without that carrier. Not all of that study's levels are settled.", "These further numbers aren't settled. By HSE06's own states, at +1, 0 and −1, (+1/0) lies 0.20 eV above the valence-band top, and (0/−1) lies 0.28 eV below the conduction-band bottom."], "on_the_method": {"known_error": "This sort of defect wasn't checked systematically, but donors' levels deeper than 0.1 eV were 0.3 eV from measured ones on average, and anion vacancies' 0.5 eV."}}, "run_times": {"this_property": ["Our DFT code, r²SCAN single point (24 atoms, 40 k-points): 12 s on 4 vCPUs (AMD EPYC).", "Our DFT code, HSE06 single point with band energies (24 atoms, 24 k-points, bands at 2 k-points): 62 s on 16 vCPUs (AMD EPYC).", "Our DFT code, r²SCAN single point with band energies (24 atoms, 84 k-points, bands at 4 k-points): 8 s on 16 vCPUs (AMD EPYC).", "Our DFT code, r²SCAN DFPT Γ-point phonons, permittivity and Born charges with their ground state (24 atoms, 40 k-points, further k-points of its own for the field's response): 38 s on 16 vCPUs (AMD EPYC).", "pydefect, finite-size charge corrections, 32 runs: 2 to 5 s each on 4 vCPUs, summing to 93 s.", "Its runs, timed or not, include those on the perfect crystal, and the semilocal search for the defect's structures."]}}